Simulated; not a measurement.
{"formula": "Ni13Cu3", "space_group": "Amm2", "property": "magnetocrystalline anisotropy and orbital moments", "method": {"name": "r²SCAN with spin–orbit coupling, in the projected form, by second variation, summed by tetrahedra, without the spins' canting", "program": "dft", "known_error": "On 20 ferromagnetic metals in our tests, given their measured structures and orders, it had the measured easy direction for 16 and the anisotropy constant within a factor of two for 10, but another order can reverse its sign. r²SCAN has no unique form for spins that can tilt. On 60 random magnets with small cells, in the DFT code but with smearing, older PAW data and coarser k-meshes, the spin–orbit part in its multicollinear form, which we trust less, differed from the projected form's by a median of 21%, and had the other sign for 6."}, "notes": ["The anisotropy is for 0 K, and includes the dipolar energy. We haven't tested the orbital moments against measurements.", "An element's sites are numbered as they come in the structure.", "The remaining notes are on the crystal's structure and ground state.", "r²SCAN can give a metal moments that are too large, or that the real one lacks, and can choose the wrong order."], "caution": "Some of these results are doubtful; see the notes after them.", "structure": {"cell": {"a": 6.967, "b": 6.985, "c": 7.009}, "sites": [["Ni", "2a", 0, 0, 0], ["Ni", "2a", 0, 0, 0.4954], ["Ni", "2b", 0.5, 0, 0.0017], ["Ni", "4c", 0.2493, 0, 0.2482], ["Ni", "4d", 0, 0.2475, 0.2484], ["Ni", "4e", 0.5, 0.2461, 0.2498], ["Ni", "8f", 0.2481, 0.2481, 0.9985], ["Cu", "2b", 0.5, 0, 0.5005], ["Cu", "4c", 0.2497, 0, 0.7483]], "relaxed_in": "r²SCAN", "starting_structure": "a calculated one from the Alexandria database"}, "values": {"anisotropy_constant_MJ_per_m3": 0.052, "anisotropy_energy_meV_per_magnetic_atom": 0.0042, "easy_axis": "c", "hard_axis": "b", "direction_is_clear_of_the_k_point_error": false, "spin_magnetisation_T": 0.58, "orbital_moments_μB": {"spins along c": {"Ni1": 0.054, "Ni2": 0.045, "Ni3": 0.047, "Ni4": 0.057, "Ni5": 0.051, "Ni6": 0.054, "Ni7": 0.05, "Cu2": 0.002}, "spins along a": {"Ni1": 0.05, "Ni2": 0.045, "Ni3": 0.047, "Ni4": 0.054, "Ni5": 0.048, "Ni6": 0.046, "Ni7": 0.051, "Cu2": 0.002}}}, "ground_state": {"method": "r²SCAN", "program": "dft", "energy_above_hull_meV_per_atom": 39, "magnetic_order": "ferromagnetic"}, "notes_on_the_results": {"notes": ["Spin–orbit coupling is added to the collinear state by second variation. In r²SCAN the spin moments within atomic spheres are Ni1 0.75, Ni2 0.72, Ni3 0.71, Ni4 0.80, Ni5 0.71, Ni6 0.66, Ni7 0.68 μB.", "The easiest direction comes out as c. Spins along a cost 0.0042 meV per magnetic atom more, and along b, the hardest, 0.0081. The barrier between the first two is K = 0.052 MJ/m³, to within about 0.038 from the k-points and how they are summed. K is too near its error, so which direction is easier isn't settled.", "In meV per magnetic atom, the energy along a less that along c is made of +0.0062 from spin–orbit coupling in second variation with smearing, −0.0018 from removing the smearing and −0.0002 from the dipolar fields between the atoms (without a sample's shape). Half the change in each element's spin–orbit energy is Ni +0.0069, Cu −0.0009. That splits what two elements cause together equally between them, and would add up to the first part if second order were exact.", "Orbital moments are means over a site's atoms, projected on orthogonalised (Löwdin) atomic orbitals, in second variation, and positive where parallel to the atom's spin.", "The anisotropy field 2|K|/M would be 0.226 T and the hardness 0.44, but no field, magnetic hardness or energy product is given as a value, since K's sign isn't settled.", "The dipolar part is summed over the spin density of the run without spin–orbit coupling. It leaves out each atom's field on itself, taking an atom to be all the points that lie nearest to it.", "In its projected form, r²SCAN sees the spin density only along the direction that is being tested, so a tilt of the spins away from that direction has no exchange field. Symmetry lets the spins cant when they lie along some of these directions. The projected form leaves out the energy of that canting, which can exceed the whole anisotropy, and reverse its sign.", "The finest k-mesh has 1,728 points. The directions' energies are summed on it by tetrahedra, which have no smearing but converge more slowly with the k-mesh. The density, the spin and orbital moments and the elements' shares have a Gaussian smearing of 0.1 eV. The PAW data and the cutoff, of 528 eV, are the defaults of the DFT code."]}, "run_times": {"this_property": ["r²SCAN single point (16 atoms, 216 k-points, spin-polarised): 68 s on 8 vCPUs (Intel Xeon).", "NumPy and SciPy, dipolar sum over the spin density: 6 s on 8 vCPUs (Intel Xeon).", "r²SCAN single point with force-theorem magnetic anisotropy, continued from the converged state (16 atoms, 216 k-points, 1,728-point k-mesh for the non-self-consistent bands, spin-polarised): 8.0 min on 8 vCPUs (Intel Xeon).", "Together these used 74 vCPU-minutes."]}}